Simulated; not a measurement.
{"formula": "CsLiCdP2O7", "space_group": "Pmc2_1", "property": "band gap", "method": {"name": "HSE06, without phonons or spin–orbit coupling, but for the values that name the coupling", "program": "dft", "known_error": "In our tests on crystals other than halides to which it gave 4 to 6 eV, HSE06 missed 14 measured band gaps by 0.4 eV on average, nearly always too narrow, and 28 edges of absorption by as much, either way."}, "notes": ["Coordinates of k are in the reciprocal axes of the conventional cell."], "structure": {"cell": {"a": 12.69, "b": 5.341, "c": 10.612}, "sites": [["Cs", "2a", 0, 0.0204, 0], ["Cs", "2b", 0.5, 0.4758, 0.2561], ["Li", "4c", 0.25, 0.479, 0.0134], ["Cd", "4c", 0.249, 0.0845, 0.7238], ["P", "4c", 0.1178, 0.4683, 0.2558], ["P", "4c", 0.3817, 0.0122, 0.498], ["O", "2a", 0, 0.4534, 0.8007], ["O", "2b", 0.5, 0.0637, 0.0414], ["O", "4c", 0.1202, 0.1848, 0.2571], ["O", "4c", 0.1379, 0.4106, 0.6278], ["O", "4c", 0.1894, 0.4064, 0.8527], ["O", "4c", 0.3123, 0.1735, 0.0694], ["O", "4c", 0.3594, 0.2746, 0.5469], ["O", "4c", 0.379, 0.0144, 0.8558]], "relaxed_in": "r²SCAN", "starting_structure": "a calculated one from the Materials Cloud three-dimensional crystals database, as copied in the data set Massive Atomic Diversity"}, "values": {"band_gap_eV": 5.63, "gap_type": "indirect", "valence_top_at": "zone-boundary point k = (0, 0.5, 0)", "conduction_bottom_at": "Γ", "least_direct_gap_eV": 5.67, "least_direct_gap_at": "Γ", "band_gap_with_spin_orbit_eV": 5.63}, "ground_state": {"method": "r²SCAN", "program": "dft", "energy_above_hull_meV_per_atom": 0, "band_gap_eV": 4.48, "magnetic_order": "none"}, "notes_on_the_results": {"notes": ["Spin–orbit coupling doesn't change the gap in r²SCAN on this structure, and so is taken not to change HSE06's."]}, "run_times": {"this_property": ["HSE06 single point with band energies (48 atoms, 8 k-points, bands at 5 k-points): 44 s on 32 vCPUs (AMD EPYC).", "r²SCAN+SOC single point with band energies (48 atoms, 16 k-points, with a search for the band edges over many further k-points): 6.4 min on 16 vCPUs (AMD EPYC).", "Together these used 2.1 vCPU-hours.", "Of these, the runs added for a study of the band edges with spin–orbit coupling (methods run: r²SCAN+SOC) used 1.7 vCPU-hours.", "A calculation may also rest on runs that weren't added for it."]}}